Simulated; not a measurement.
{"formula": "IrHgIn3", "space_group": "Pm-3m", "property": "orbital make-up of the electronic states", "method": {"name": "r²SCAN, with Löwdin's projections of the states", "program": "our DFT code", "known_error": "In our tests on 61 crystals, our DFT code and VASP agreed within 0.05 eV on a centre and 1 point on a share nine times in ten, but another choice of orbitals often changes a share by 10 to 60% of itself, and typically moves a centre by 0.1 eV, or by 0.3 for an early metal's d and 0.7 for a metal's p."}, "notes": ["Our DFT code projects the states on free atoms' orbitals, made orthogonal by Löwdin's method, and our own script averages over energy, so counts and shares are approximate.", "A shell's centre is the mean energy of the middle 80% of its filled states, over all its element's atoms, and its marks are the means around their 10% and 90% points. Its count includes its share of the bonds, so a formally empty shell has one too.", "Energies are from the Fermi level, and states are counted down to −12 eV, or −17 for Hg 5d, In 5s and In 5p. A shell may have gaps between its marks, so its centre is a mean and needn't be a level. Weight in a distant band can pull a mark far out, and the centre too.", "Densities of states are of both spins, and are converged to about 5%, except beside narrow peaks and in dips. Those at the Fermi level are averaged over about 0.1 eV, so beside a steep edge they take in its tail.", "The rest of the states lies in shells that aren't named, such as most elements' outer s, or in no orbital, as between the atoms. Most metals' empty p shells aren't projected on, so their neighbours' counts and shares take in part of that weight.", "These states are calculated without spin–orbit coupling, which would split Hg 5d, In 5p and Ir 5d."], "structure": {"cell": {"a": 5.169}, "sites": [["Ir", "1a", 0, 0, 0], ["Hg", "1b", 0.5, 0.5, 0.5], ["In", "3d", 0.5, 0, 0]], "relaxed_in": "r²SCAN", "starting_structure": "a calculated one from the Open Quantum Materials Database"}, "values": {"filled_shells": {"Ir 5d": {"electrons_per_atom": 8.1, "centre_eV": -2.95, "lower_mark_eV": -4.6, "upper_mark_eV": -2.1}, "Hg 5d": {"electrons_per_atom": 10.0, "centre_eV": -7.2, "lower_mark_eV": -7.3, "upper_mark_eV": -7.0}, "In 5s": {"electrons_per_atom": 1.4, "centre_eV": -5.29, "lower_mark_eV": -7.9, "upper_mark_eV": -2.4}, "In 5p": {"electrons_per_atom": 1.8, "centre_eV": -3.27, "lower_mark_eV": -6.9, "upper_mark_eV": -0.7}}, "states_at_the_fermi_level_per_eV_per_atom": 0.24, "mean_states_per_eV_per_atom_in_ranges_from_the_fermi_level": {"−1.5 to 0 eV": 0.26, "−0.3 to 0 eV": 0.15, "0 to 0.3 eV": 0.26, "0 to 1.5 eV": 0.38}, "shares_at_the_fermi_level_percent": {"In 5p": 62, "Ir 5d": 29, "In 5s": 3, "the rest": 6}, "states_at_the_fermi_level_per_eV_per_atom_of_its_element": {"Ir 5d": 0.35, "Hg 5d": 0.003, "In 5s": 0.011, "In 5p": 0.25}}, "ground_state": {"method": "r²SCAN", "program": "our DFT code", "energy_above_hull_meV_per_atom": 0, "magnetic_order": "none"}, "notes_on_the_results": {"notes": ["Within 1.5 eV of the Fermi level the density of states, per eV and atom and averaged over about 0.1 eV, is highest (0.61) at +1.10 eV. Within 1.5 eV of the Fermi level it is lowest (0.12) at −0.25 eV."]}, "run_times": {"this_property": ["Our DFT code, r²SCAN single point with density of states (5 atoms, 7×7×7 k-mesh, 13×13×13 k-mesh for the density of states): 21 s on 4 vCPUs (Intel Xeon)."]}}